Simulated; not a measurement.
{"formula": "Zr5S2", "space_group": "C2/c", "property": "optical response and colour of a metal", "method": {"name": "r²SCAN", "program": "dft", "known_error": "In our tests on 21 metals, its reflectance near 633 nm missed the measured one by 4 percentage points in the median, but by 19 to 28 in copper, TiN and AuAl₂, and in an earlier test by 38 in VN."}, "notes": ["The spectrum is that of independent particles, without local fields or spin–orbit coupling. The free electrons' damping isn't calculated, but taken as 0.1 eV. The transitions between bands are smeared by 0.1 eV, and their lifetimes, which would smooth peaks and dips, are left out.", "A reflectance is a flat surface's at normal incidence, and the colour is that of its mirror reflection in daylight. They and ε are means over polarisations. The film is free-standing and has that mean ε, and the sunlight is AM1.5G. The sphere is far smaller than the wavelength, and a value for a range is a mean over photon energy.", "The lowest plasmon is taken as the first energy at which ε₁ rises through zero with an ε₂ under 2, or under 5 if that zero is sharp. The strongest peak of energy loss can lie far higher. Over 8 eV ε₁ often grazes zero, so the plasmon can be many eV wide, and another zero could have counted. Its energy hasn't been tested against measurement."], "values": {"unscreened_plasma_energy_of_free_electrons_eV": 2.23, "least_unscreened_plasma_energy_over_polarisations_eV": 1.63, "polarisation_of_plasmon_and_onset": "in the direction in which the crystal conducts best", "lowest_plasmon_eV": 19.25, "interband_onset_eV": null, "reflectance_percent": {"450 nm": 54, "550 nm": 56, "633 nm": 57, "650 nm": 57}, "permittivity_at_633_nm": {"ε1": 0.16, "ε2": 25}, "interband_ε2": {"0.5 eV": 73, "0.75 eV": 48, "1 eV": 38, "1.25 eV": 34, "1.5 eV": 30, "2 eV": 25, "3 eV": 14, "5 eV": 7.0}, "colour_CIELAB": {"L*": 80, "a*": 0, "b*": 2, "C*": 2}, "sunlight_absorbed_by_an_opaque_piece_percent": 42, "daylight_through_a_10_nm_film_percent": 20, "width_of_hyperbolic_range_eV": 0.0, "absorption_of_a_small_sphere_in_water_um2_per_um3": {"400 to 700 nm": 14, "700 to 1350 nm": 4.4}, "mean_interband_ε2_from_800_to_2500_nm": 42}, "structure": {"cell": {"a": 13.926, "b": 6.188, "c": 6.437, "beta": 97.58}, "sites": [["Zr", "4e", 0, 0.0897, 0.25], ["Zr", "8f", 0.0956, 0.4144, 0.9296], ["Zr", "8f", 0.2155, 0.1172, 0.2802], ["S", "8f", 0.1052, 0.2065, 0.5881]], "relaxed_in": "r²SCAN", "starting_structure": "a calculated one from the Alexandria database"}, "ground_state": {"method": "r²SCAN", "program": "dft", "energy_above_hull_meV_per_atom": 58, "magnetic_order": "none"}, "notes_on_the_results": {"notes": ["The free electrons' plasma energy is 2.23 eV (2.5 at 37° from c, 2.4 at 30° from a and 1.6 along b). The plasmon is given for light polarised in the direction in which the crystal conducts best. That polarisation's ε₁ first rises through zero at 0.52 eV, but with an ε₂ of 63 that is too damped to count as a plasmon. The lowest zero that is sharp, or has little loss, is the plasmon at 19.25 eV.", "For light polarised in the direction in which the crystal conducts best, the ε₂ of the transitions between bands is already over 1 at 0.3 eV, the lowest energy that is looked at, so no onset is given. A clear window, in which it stays under 1 just above the plasmon, is looked for only where the plasmon lies under 5 eV.", "At 633 nm, by axis, ε is −1.5 + 29i at 41° from a, 0.51 + 23i at 33° from c and 1.4 + 23i along b. Depending on the polarisation, the reflectance runs from 55 to 61%, a contrast of 6 points.", "The absorption of a small sphere of it in water has no strong, clear peak between 0.5 and 5 eV, but rises to 69 μm² per μm³ by 5 eV. The sphere's plasmon needs ε₁ near −3.5 and a small ε₂.", "From 5.19 eV to 6.45 eV, ε₁ is negative for one polarisation and positive for another, and that is the widest of several such stretches. But to count as hyperbolic it has to be larger in size than ε₂ in both, and no such range is 0.05 eV wide. Within that stretch it comes nearest at 5.91 eV, where ε is −0.73 + 6.1i at 37° from c and 0.72 + 6.2i at 45° from a."]}, "run_times": {"this_property": ["r²SCAN single point with independent-particle optics (14 atoms, 240 k-points, 130 empty bands): 37 min on 16 vCPUs (AMD EPYC)."]}}